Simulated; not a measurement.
{"material": "amorphous Y₅₁La₄₀Nb₉ oxide", "family": "amorphous high-κ oxides", "design": {"base": "Y", "second": "La", "second_percent": 40, "third": "Nb", "third_percent": 9, "fourth": null, "fourth_percent": 0, "nitrogen": 0}, "nominal_atomic_percent": {"La": 15.44, "Nb": 3.47, "O": 61.39, "Y": 19.69}, "method": "One cell of this glass, which learned potentials quenched from the melt and DFT then relaxed. One cell's values scatter about the glass's. Springs kept the hot anions from pairing. So fast a quench leaves more disorder than a real glass has, and the composition may really crystallise or unmix. VASP then calculated the cells in r²SCAN+rVV10 at one k-point, without spin. A cell counts as relaxed if no force is over 0.15 eV/Å. A learned potential proposes how the ions follow a strain or a field, and directions in which it slides are pinned. That can leave one cell's modulus a fifth too high. The moduli are Voigt's averages, an upper bound. Neighbours are counted within 1.32 times the cation's usual distance to its three nearest anions, and their means are over the cations. The mean bond length averages each kind of bond's median. The formation energy is from the elements' crystals and molecules, whose runs had their own cutoff and k-meshes, with no correction. The electrons' responses are plain r²SCAN's. The spectrum is of independent electrons on a finer mesh, with the empty bands raised by HSE06's shift. Tauc's line is fitted where α is 30,000 to 200,000 per cm, and no gap is given where it ends well below the cells' lowest transitions. The index is at 633 nm, from ε∞ in a finite field, with that spectrum's dispersion.", "check_against_measurements": {"summary": "Against measurements on dense films and bulk glasses of oxides and oxynitrides, this method's mean error, and its root-mean-square error in a change, were: density 1% low and 5% (45 cases); Young's modulus 18% low and 21% (29 cases); index 1% high and 3% (34 cases); dielectric constant κ 3% low and 37% (76 cases); Tauc gap 13% low and 23% (31 cases, and 1 with no value). Over amorphous materials of all sorts, they were 1% high and 2% for 50 bond lengths, and 1% high and 13% for 53 coordination numbers. No formation energy or thermal conductivity was compared.", "properties": {"density": {"bar": "met", "least_change_taken_as_resolved": "12%"}, "Young's modulus": {"bar": "missed, with an error in a change of 21% (23% among films), against a bar of 11% and 64% for predicting no change", "least_change_taken_as_resolved": "26%"}, "refractive index": {"bar": "missed, with an error in a change of 4.1% among films, against a bar of 3.5% and 19% for predicting no change", "least_change_taken_as_resolved": "7%"}, "dielectric constant κ": {"bar": "missed, with an error in a change of 37% (45% among films), against a bar of 15% and 90% for predicting no change", "least_change_taken_as_resolved": "57%"}, "Tauc gap": {"bar": "missed, with an error in a change of 23%, against a bar of 9% and 39% for predicting no change", "least_change_taken_as_resolved": "26%"}, "mean bond length": {"bar": "missed, with an error in a change of 2.7% among films, against a bar of 2% and 22% for predicting no change", "least_change_taken_as_resolved": "4%"}, "mean coordination number": {"bar": "missed, with an error in a change of 13% (15% among films), against a bar of 10% and 69% for predicting no change", "least_change_taken_as_resolved": "17%"}}}, "known_limit": "In the comparison with measurements, five of nine films with much La or Zr had a calculated κ of 1.6 to 1.8 times the measured one, though two of LaLuO₃ had a third too little. So a rise in κ that comes from adding either may not be real.", "atoms_in_the_cell": {"La": 15, "Nb": 3, "O": 60, "Y": 20}, "density_g_per_cm3": 5.554, "youngs_modulus_gpa": 94.621, "mean_coordination": 6.237, "mean_bond_length_angstrom": 2.336, "formation_energy_ev_per_atom": -3.666, "bulk_modulus_gpa": 96.166, "shear_modulus_gpa": 35.412, "failures": [], "structure_from_the_learned_potential": {"cubic_cell_side_angstrom": 11.533, "positions_angstrom": {"La": [[9.516, 3.996, 2.697], [3.458, 0.054, 8.37], [1.057, 2.621, 7.089], [6.159, 2.773, 8.261], [2.023, 4.507, 3.044], [2.617, 10.686, 5.216], [8.515, 8.349, 8.132], [3.621, 4.825, 6.364], [10.98, 6.478, 5.44], [0.528, 1.03, 3.003], [5.088, 2.49, 4.287], [11.296, 8.366, 10.947], [5.759, 5.641, 2.494], [6.224, 0.064, 10.638], [2.677, 10.467, 0.259]], "Nb": [[5.778, 6.05, 9.408], [9.6, 2.723, 8.929], [0.126, 5.548, 8.853]], "O": [[7.928, 4.792, 1.189], [5.535, 3.218, 1.862], [6.326, 6.423, 4.719], [2.592, 4.121, 0.348], [2.711, 2.172, 2.959], [9.85, 8.132, 3.839], [7.019, 4.615, 9.883], [2.042, 10.327, 2.824], [10.225, 6.693, 9.417], [7.122, 9.335, 6.374], [4.061, 4.565, 4.126], [5.948, 0.379, 3.786], [7.533, 2.955, 4.078], [9.063, 6.817, 6.622], [4.137, 0.651, 5.809], [3.651, 9.639, 7.088], [10.364, 1.609, 7.419], [10.344, 9.795, 1.194], [8.216, 0.45, 5.512], [5.895, 0.447, 8.143], [2.453, 1.462, 10.856], [4.156, 8.955, 1.213], [4.263, 7.395, 9.682], [0.868, 6.531, 7.46], [1.545, 8.216, 0.969], [5.194, 2.336, 10.599], [10.126, 4.015, 10.306], [1.2, 3.916, 9.33], [9.557, 4.663, 4.884], [1.424, 0.262, 7.063], [10.206, 9.588, 7.052], [3.583, 6.986, 6.64], [9.906, 10.086, 9.873], [8.32, 3.372, 7.496], [3.449, 6.21, 2.138], [4.496, 10.236, 10.209], [10.794, 4.253, 7.714], [7.211, 9.975, 0.378], [6.386, 6.585, 7.664], [3.253, 2.482, 7.875], [8.206, 1.429, 1.005], [1.435, 4.115, 5.371], [4.506, 9.213, 4.244], [4.54, 4.753, 8.758], [5.253, 6.014, 11.465], [9.8, 7.082, 0.736], [7.276, 7.328, 10.091], [4.728, 0.118, 1.079], [8.083, 1.965, 9.761], [1.189, 7.389, 3.938], [7.941, 10.222, 3.218], [10.767, 1.416, 9.884], [11.217, 10.692, 4.259], [6.527, 7.816, 1.912], [5.775, 3.764, 6.266], [10.02, 1.888, 3.688], [1.436, 9.782, 9.377], [1.393, 6.597, 10.015], [0.089, 0.782, 0.845], [0.089, 3.492, 1.869]], "Y": [[9.291, 9.95, 5.089], [6.975, 3.122, 0.205], [6.2, 11.269, 6.037], [5.725, 8.358, 11.393], [3.266, 3.339, 9.864], [11.229, 11.001, 8.32], [8.749, 5.82, 10.924], [9.173, 2.402, 5.665], [0.112, 9.039, 2.856], [7.591, 5.274, 6.006], [9.745, 0.012, 11.529], [3.006, 6.368, 0.033], [3.014, 8.148, 2.908], [3.848, 2.099, 1.092], [2.622, 8.04, 8.32], [8.58, 8.534, 1.937], [0.513, 2.721, 11.348], [5.384, 7.976, 5.921], [5.715, 10.123, 2.524], [7.985, 0.907, 3.164]]}}, "structure_relaxed_by_dft": {"cubic_cell_side_angstrom": 11.51, "positions_angstrom": {"La": [[9.492, 3.959, 2.677], [3.45, 0.071, 8.349], [1.043, 2.629, 7.06], [6.136, 2.789, 8.255], [2.008, 4.514, 3.037], [2.622, 10.672, 5.201], [8.529, 8.321, 8.129], [3.62, 4.831, 6.349], [10.993, 6.408, 5.422], [0.531, 1.005, 2.994], [5.08, 2.481, 4.277], [11.272, 8.349, 10.903], [5.75, 5.63, 2.491], [6.201, 0.087, 10.622], [2.668, 10.456, 0.257]], "Nb": [[5.765, 6.054, 9.406], [9.572, 2.717, 8.92], [0.116, 5.533, 8.835]], "O": [[7.892, 4.802, 1.202], [5.518, 3.212, 1.856], [6.301, 6.416, 4.71], [2.578, 4.12, 0.343], [2.699, 2.145, 2.962], [9.832, 8.101, 3.816], [7.009, 4.614, 9.874], [2.039, 10.29, 2.809], [10.188, 6.692, 9.395], [7.123, 9.32, 6.391], [4.044, 4.558, 4.112], [5.943, 0.368, 3.784], [7.511, 2.93, 4.065], [9.069, 6.795, 6.592], [4.137, 0.659, 5.802], [3.641, 9.629, 7.076], [10.328, 1.598, 7.413], [10.323, 9.777, 1.179], [8.209, 0.439, 5.503], [5.881, 0.454, 8.14], [2.463, 1.448, 10.814], [4.138, 8.924, 1.206], [4.258, 7.401, 9.663], [0.874, 6.524, 7.451], [1.542, 8.2, 0.958], [5.175, 2.351, 10.59], [10.1, 4.014, 10.301], [1.185, 3.896, 9.301], [9.531, 4.639, 4.858], [1.411, 0.265, 7.03], [10.219, 9.559, 7.035], [3.578, 6.99, 6.638], [9.855, 10.058, 9.835], [8.301, 3.376, 7.489], [3.447, 6.204, 2.131], [4.492, 10.205, 10.187], [10.759, 4.256, 7.683], [7.213, 9.987, 0.385], [6.392, 6.576, 7.648], [3.244, 2.503, 7.846], [8.221, 1.465, 1.027], [1.396, 4.142, 5.353], [4.506, 9.186, 4.245], [4.53, 4.756, 8.746], [5.249, 6.009, 11.434], [9.806, 7.061, 0.749], [7.276, 7.339, 10.074], [4.718, 0.128, 1.084], [8.064, 1.942, 9.76], [1.178, 7.304, 3.88], [7.927, 10.184, 3.22], [10.746, 1.412, 9.867], [11.202, 10.639, 4.246], [6.51, 7.815, 1.899], [5.759, 3.759, 6.248], [10.011, 1.861, 3.696], [1.424, 9.77, 9.384], [1.388, 6.574, 9.999], [0.106, 0.755, 0.831], [0.092, 3.474, 1.862]], "Y": [[9.276, 9.891, 5.087], [6.967, 3.126, 0.21], [6.201, 11.246, 6.043], [5.719, 8.367, 11.356], [3.247, 3.348, 9.845], [11.199, 10.986, 8.296], [8.731, 5.821, 10.913], [9.149, 2.401, 5.658], [0.104, 8.989, 2.826], [7.579, 5.278, 6.002], [9.71, 0.011, 11.498], [2.996, 6.386, 0.038], [3.011, 8.134, 2.912], [3.834, 2.103, 1.091], [2.608, 8.032, 8.308], [8.566, 8.51, 1.927], [0.512, 2.707, 11.326], [5.387, 7.963, 5.935], [5.707, 10.102, 2.518], [7.983, 0.887, 3.171]]}}, "run_times": ["melt and quench on the learned potential PET-MAD-S 1.6 (with VASP's single points, to correct its pressure), 6 runs (98 to 99 atoms): 4,342 to 7,647 s each on 4 vCPUs (AMD EPYC, Intel Xeon).", "r²SCAN+rVV10 relaxation in VASP, 6 runs (98 to 99 atoms): 472 to 1,072 s each on 16 vCPUs (AMD EPYC).", "r²SCAN response to a field in VASP, 4 runs (98 to 99 atoms): 4,405 to 5,550 s each on 16 vCPUs (AMD EPYC).", "r²SCAN response to a field in VASP (again, by damped steps, as the Born charges had missed their sum rule) (99 atoms): 5,029 s on 16 vCPUs (AMD EPYC).", "r²SCAN+rVV10 force constants in VASP, 4 runs (98 to 99 atoms): 792 to 1,850 s each on 16 vCPUs (AMD EPYC).", "r²SCAN+rVV10 elastic constants in VASP, 6 runs (98 to 99 atoms): 1,359 to 2,633 s each on 16 vCPUs (AMD EPYC, Intel Xeon).", "HSE06 levels in VASP, 4 runs (98 to 99 atoms): 451 to 754 s each on 16 vCPUs (AMD EPYC, Intel Xeon).", "r²SCAN optical spectrum in VASP, 4 runs (98 to 99 atoms): 1,222 to 1,973 s each on 16 vCPUs (AMD EPYC, Intel Xeon)."]}